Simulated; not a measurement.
{"formula": "Sc2MgIn", "space_group": "Cmcm", "property": "magnetic moments under pressure", "method": {"name": "r²SCAN, from cells of slightly less and more volume with the shape and atoms relaxed, at 0 K", "program": "our DFT code", "known_error": "In our tests of r²SCAN on three strongly magnetic metals, the net moment's fall with pressure was within 12% of the measured one in two of them, but three times too small in YFe₂, and in 29 crystals whose d ln m/d ln V was 1 or more, another meta-GGA found no magnetic order in half, and typically differed by a factor of two in the rest."}, "caution": "The crystal's structure or ground state is in some doubt; see the notes after the results.", "structure": {"cell": {"a": 6.696, "b": 10.475, "c": 5.117}, "sites": [["Sc", "8g", 0.2443, 0.104, 0.25], ["Mg", "4c", 0, 0.36, 0.25], ["In", "4c", 0, 0.8455, 0.25]], "relaxed_in": "r²SCAN", "starting_structure": "a calculated one from the Open Quantum Materials Database"}, "values": {"log_moment_slope_with_log_volume": 0.92, "hydrostatic_bulk_modulus_GPa": 63.2}, "ground_state": {"method": "r²SCAN", "program": "our DFT code", "energy_above_hull_meV_per_atom": 0, "magnetic_order": "antiferromagnetic"}, "notes_on_the_results": {"notes": ["With 2% less and more volume (steps of 0.02 in ln V), and the shape and atoms relaxed, in the same magnetic order, the pressure changes by +1.31 and −1.21 GPa, which is a bulk modulus of 63.2 GPa. Each 1% of volume changes a by 0.35%, b by 0.31% and c by 0.34%.", "The integral of the spin density's size, which is 0.20 μB per atom, changes by −1.77% when squeezed and by +1.92% when stretched, so d ln m/d ln V is 0.92.", "The remaining notes are on the crystal's structure and ground state.", "An estimate puts this formula's other structure higher. It rests on a stored DFT result in VASP's r²SCAN, shifted by a fit to the scale of our DFT code's r²SCAN. Only the shift depends on a structure that a learned potential relaxed.", "DFT often gives a metal weak moments that the real one lacks, so this one's may not be real.", "In its magnetic order, a distortion strains the crystal by up to 0.7% and shifts atoms by up to 0.02 Å, which is averaged out in the structure that is given."]}, "run_times": {"this_property": ["Our DFT code, r²SCAN relaxation in a fixed cell, 9 runs (16 atoms, 256 k-points, spin-polarised): from 52 s (2 steps) to 91 s (3 steps) on 16 vCPUs (AMD EPYC), summing to 9.8 min."]}}